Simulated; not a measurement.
{"formula": "Li2TiOS2", "space_group": "P2_1/c", "property": "relaxed structure and formation energy", "method": {"name": "r²SCAN", "program": "dft", "known_error": "On compounds other than oxides and halides in our tests, it missed measured formation enthalpies by 0.06 eV per atom and volumes by 1.6% on average. Its competing phases and elements may have used any of our builds. Put on one zero, their energies agreed within 0.13 meV per atom in nine of ten, but about one magnetic run in fifty ended in another state."}, "notes": ["A learned potential took the relaxation's first steps, and DFT finished it. No distortion of lower symmetry was looked for, except any that an order of spins or orbitals brings, so the crystal may be unstable against one.", "The hull is built from a list of measured and predicted phases of these elements, in the same method. Most of those were relaxed by a learned potential and then loosely by DFT, which in a few left the potential's cell as it was.", "In our tests the cohesive energies of 22 transition metals missed by 0.4 eV per atom on average, and a compound carries its elements' errors in proportion.", "A label such as Li1 counts that element's sites, in the structure's order.", "Our list of phases has no other structure of this formula, so none was compared.", "The relaxed crystal is itself among the listed phases, one from the Materials Project.", "The gap in r²SCAN is typically 20 to 30% too narrow, by our tests."], "structure": {"cell": {"a": 6.434, "b": 12.456, "c": 5.539, "beta": 113.94}, "sites": [["Li", "4e", 0.0891, 0.1391, 0.0499], ["Li", "4e", 0.2911, 0.5563, 0.1759], ["Ti", "4e", 0.484, 0.1811, 0.6379], ["O", "4e", 0.4639, 0.6947, 0.1659], ["S", "4e", 0.1204, 0.1439, 0.5459], ["S", "4e", 0.2927, 0.5483, 0.6341]], "relaxed_in": "r²SCAN", "before_relaxation": {"source": "a calculated one from the Materials Project", "space_group": "P2_1/c", "cell": {"a": 6.468, "b": 12.628, "c": 5.55, "beta": 114.25}, "sites": [["Li", "4e", 0.0972, 0.1376, 0.0501], ["Li", "4e", 0.2916, 0.5576, 0.1579], ["Ti", "4e", 0.4814, 0.1806, 0.6498], ["O", "4e", 0.4699, 0.6939, 0.1586], ["S", "4e", 0.1192, 0.1421, 0.5539], ["S", "4e", 0.2908, 0.5494, 0.6255]]}}, "values": {"formation_energy_eV_per_atom": -1.931, "energy_above_hull_meV_per_atom": 61, "cohesive_energy_eV_per_atom": 4.7, "band_gap_eV": 2.57, "gap_is_direct": false, "least_direct_gap_eV": 2.66, "density_g_per_cm3": 2.32, "volume_Å3_per_atom": 16.9, "magnetic_order": "none", "dimensions_of_bonding": 3, "is_polar": false, "nearest_neighbours_Å": {"Ti–O": 1.84, "Li–O": 2.07, "Ti–S": 2.22, "Li–S": 2.51}, "neighbours": {"Li1": "5 S at 2.51 to 2.88 Å and 1 O at 2.75 Å [LiS₅O octahedron, uneven bonds, angles 72 to 121°]", "Li2": "1 O at 2.07 Å and 5 S at 2.54 to 3.01 Å [LiOS₅ octahedron, uneven bonds, angles 77 to 106°]", "Ti": "2 O at 1.84 and 1.85 Å (114° apart) and 2 S at 2.22 and 2.23 Å [TiO₂S₂ tetrahedron, angles 103 to 114°]", "O": "2 Ti at 1.84 and 1.85 Å (124° apart) and 2 Li at 2.07 and 2.75 Å", "S1": "1 Ti at 2.23 Å and 5 Li at 2.66 to 2.88 Å", "S2": "1 Ti at 2.22 Å and 5 Li at 2.51 to 3.01 Å"}, "shortest_distances_of_other_pairs_Å": {"Li–Ti": 3.09, "Ti–Ti": 3.26, "Li–Li": 3.52}, "lowest_mixture_of_other_formulas": [{"formula": "Li2TiS3", "space_group": "C2/m", "share_of_atoms": 0.667, "formation_energy_eV_per_atom": -1.552, "structure_is_from": "Alexandria"}, {"formula": "Li2TiO3", "space_group": "C2/c", "share_of_atoms": 0.333, "formation_energy_eV_per_atom": -2.871, "structure_is_from": "the Materials Project"}], "energy_above_that_mixture_meV_per_atom": 61}, "notes_on_the_results": {"notes": ["Through its 1 O and 5 S, each Li shares edges with 8 Li and 2 Ti, and corners with 5 Li (Li–S–Li 110 to 178°) and 3 Ti. Through its 2 O and 2 S, Ti shares edges with 4 Li, and corners with 6 Li and 2 Ti (Ti–O–Ti 124°).", "The formation energy is relative to bcc Li, ω-Ti (lower in r²SCAN than its usual form), O₂ molecules and orthorhombic S₈.", "No moments survive from a start with parallel spins.", "The band gap is indirect, from a point near k = (0.38, 0, −0.55) to a point near k = (0.5, 0.39, 0). The least direct gap lies at the zone-boundary point k = (0.5, 0, 0). Here k is in the reciprocal axes of the conventional cell."]}, "run_times": {"relaxation_and_ground_state": ["The learned potential PET-MAD, first guess at the structure, which DFT may not use (24 atoms): 9 s on 4 vCPUs (Intel Xeon).", "r²SCAN single point (24 atoms, 24 k-points, spin-polarised): 40 s on 4 vCPUs (Intel Xeon).", "r²SCAN single point (24 atoms, 96 k-points): 15 s on 16 vCPUs (Intel Xeon).", "r²SCAN relaxation (24 atoms, 24 k-points, 6 steps): 12 s on 16 vCPUs (Intel Xeon).", "r²SCAN single point with band energies, 3 runs (24 atoms, 24 k-points): from 16 s (bands at 84 k-points) to 17 s (bands at 47 k-points) on 16 vCPUs (Intel Xeon), summing to 49 s.", "Together these used 24 vCPU-minutes."]}}